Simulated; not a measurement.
{"formula": "NdAgSn", "space_group": "P6_3mc", "property": "plasma frequency and Fermi velocity", "method": {"name": "r²SCAN", "program": "Our DFT code and BoltzTraP2 26.3.1", "known_error": "In our tests on 28 metals, its plasma frequencies missed the measured ones by 13% in the median and were mostly too high, most of all in the magnets Fe and FeSn, at 1.7 and 2.6 times the measured."}, "notes": ["BoltzTraP2 interpolated the bands from 280 irreducible k-points. The sums over the Fermi surface are at 300 K, without spin–orbit coupling. The plasma frequency is Drude's, unscreened. All electrons are taken to have one mean free path λ, which isn't calculated. Correlations that make electrons heavier are left out.", "The remaining notes are on the crystal's structure and ground state.", "Nd is calculated as trivalent, with its 4f electrons held in the core, so their moment and levels are left out. Its PAW file is pslibrary's, regenerated with an added f projector that was set by agreement with VASP.", "The ground state's values with spin–orbit coupling are our DFT code's without it, plus the changes that VASP finds in r²SCAN, since our DFT code can't add it with our PAW files that hold 4f electrons in the core."], "values": {"plasma_frequency_eV": 1.61, "rms_fermi_velocity_1e5_m_per_s": 4.42, "resistivity_times_mean_free_path_1e-16_ohm_m2": 99.8, "lowest_plasma_frequency_eV": 1.1, "highest_plasma_frequency_eV": 1.82, "resistivity_times_mean_free_path_along_best_axis_1e-16_ohm_m2": 83.5, "resistivity_times_mean_free_path_along_worst_axis_1e-16_ohm_m2": 164}, "structure": {"cell": {"a": 4.78, "c": 7.69}, "sites": [["Nd", "2a", 0, 0, 0], ["Ag", "2b", "1/3", "2/3", 0.1952], ["Sn", "2b", "1/3", "2/3", 0.7799]], "relaxed_in": "r²SCAN", "starting_structure": "a calculated one from the Materials Project"}, "ground_state": {"method": "r²SCAN", "program": "our DFT code", "energy_above_hull_meV_per_atom": 0, "magnetic_order_without_4f_moments": "none"}, "notes_on_the_results": {"notes": ["The plasma frequency is 1.82 eV in the ab plane and 1.10 along c, with a root mean square of 1.61. On their own k-mesh, these sums have 0.13 states per eV and atom at the Fermi level.", "The resistivity times λ is 83.5 × 10⁻¹⁶ Ω m² in the ab plane and 164 along c, with a harmonic mean of 99.8."]}, "run_times": {"this_property": ["Our DFT code, r²SCAN single point with band energies, 2 runs (6 atoms, 320 k-points): 18 s (bands at 56 k-points) and 25 s (bands at 120 k-points) on 4 vCPUs (AMD EPYC).", "Our DFT code, r²SCAN single point with band energies, 3 runs (6 atoms, 320 k-points): from 10 s (bands at 280 k-points) to 27 s (bands at 320 k-points) on 16 vCPUs (AMD EPYC), summing to 49 s.", "BoltzTraP2, band interpolation and Boltzmann transport, 3 runs (6 atoms, 4 bands): from 4 s (56 irreducible k-points) to 5 s (280 irreducible k-points) on 4 vCPUs (AMD EPYC), summing to 13 s.", "Together these used 17 vCPU-minutes."]}}